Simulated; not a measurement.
{"series": "A surface atom hands back one end group and leaves with two (the surface: Ge(111), with one H on each top Ge atom; the site: 1; the atom's end groups: H₂F; the atom's bonds to the solid: 1; the added atom: Si)", "what_changes": "the group that moves", "about": "These values are gathered from the members' own records, and the series may have further members that aren't given here. A pair of members is compared in the methods that have both. The methods disagree on it if two put it in opposite orders, each by more than any stated margin, and it's otherwise too close to tell if one is within that margin. Signs are counted likewise. A percentage is null where the mean size is within the margin. Agreement between methods doesn't show that they're right.", "quantities": [{"quantity": "the largest rise on the whole way from the reactants to the products, any desorption included, in eV", "methods_and_checks": ["Plane-wave PAW DFT on slabs in VASP 6.6.1, with no zero-point terms. A learned potential proposed the structures, r²SCAN+rVV10 converged them, and any other method is a single point on those. Against seven measured activation energies of eliminations from silanes, halodisilanes and germanes in the gas, r²SCAN+rVV10 with zero-point terms was off by 0.18 eV on average (8%), and missed our mark on the changes between like reactions (0.28 eV off, or about 100% of their mean size). On those molecules ωB97M-V (7%) and CCSD(T) (5%) met our marks. Taking SiF₂, SiCl₂, GeCl₂ or GeBr₂ out of a whole dimer on a perfect (100) terrace needed about twice the energy that their measured desorption temperatures imply (2.1 eV or 93% more, for an assumed prefactor of 10¹⁴ per second), which missed our mark, so a real face probably loses them by another route. These checks, and any counts of repeated searches, are from calculations in our DFT code, another code. The quickest 26 of 28 steps that were searched afresh in both codes had the same sort of outcome, though in one a search found only a part of the path. Their r²SCAN+rVV10 barriers and other energies differed by a mean 0.018 eV (under 2%), and by at most 0.05 eV but for two reaction energies (0.13 and 0.28 eV), whose searches probably found different products. The other 2 weren't compared. RPBE has no dispersion term, so can put a state that dispersion binds, as it does a large adsorbed molecule, far too high. The methods' agreement is therefore also counted without it. A value “on a cluster” is a hybrid's on the slab, corrected to the named method on a cluster that is cut from it, and so isn't independent of that hybrid's."], "members": [{"member": "F", "note": "Its own record lists a doubt.", "r²SCAN+rVV10": 3.84, "CCSD(T) on a cluster": 3.76, "HSE06-D3(BJ)": 3.88, "rev-vdW-DF2": 3.54, "RPBE": 3.17, "ωB97M-V on a cluster": 3.63}, {"member": "H", "r²SCAN+rVV10": 2.69, "CCSD(T) on a cluster": 2.52, "HSE06-D3(BJ)": 2.7, "rev-vdW-DF2": 2.4, "RPBE": 2.05, "ωB97M-V on a cluster": 2.42}], "agreement": {"margin": 0.03, "all methods but CCSD(T) on a cluster and RPBE and ωB97M-V on a cluster": {"on_each_member's_sign": {"agree": 2, "disagree": 0}, "on_each_pair's_order": {"agree": 1, "disagree": 0}}, "all methods": {"on_each_member's_sign": {"agree": 2, "disagree": 0}, "on_each_pair's_order": {"agree": 1, "disagree": 0}}, "HSE06-D3(BJ) against r²SCAN+rVV10": {"on_each_member's_sign": {"agree": 2, "disagree": 0}, "on_each_pair's_order": {"agree": 1, "disagree": 0}, "mean_difference": 0.025, "mean_absolute_difference_as_percent_of_the_mean_size": 0.8, "mean_absolute_difference_in_changes_between_members_as_percent_of_their_mean_size": 2.6}, "rev-vdW-DF2 against r²SCAN+rVV10": {"on_each_member's_sign": {"agree": 2, "disagree": 0}, "on_each_pair's_order": {"agree": 1, "disagree": 0}, "mean_difference": -0.295, "mean_absolute_difference_as_percent_of_the_mean_size": 9.0, "mean_absolute_difference_in_changes_between_members_as_percent_of_their_mean_size": 0.9}, "CCSD(T) on a cluster against r²SCAN+rVV10": {"on_each_member's_sign": {"agree": 2, "disagree": 0}, "on_each_pair's_order": {"agree": 1, "disagree": 0}, "mean_difference": -0.125, "mean_absolute_difference_as_percent_of_the_mean_size": 3.8, "mean_absolute_difference_in_changes_between_members_as_percent_of_their_mean_size": 7.8}, "RPBE against r²SCAN+rVV10": {"on_each_member's_sign": {"agree": 2, "disagree": 0}, "on_each_pair's_order": {"agree": 1, "disagree": 0}, "mean_difference": -0.655, "mean_absolute_difference_as_percent_of_the_mean_size": 20.1, "mean_absolute_difference_in_changes_between_members_as_percent_of_their_mean_size": 2.6}, "ωB97M-V on a cluster against r²SCAN+rVV10": {"on_each_member's_sign": {"agree": 2, "disagree": 0}, "on_each_pair's_order": {"agree": 1, "disagree": 0}, "mean_difference": -0.24, "mean_absolute_difference_as_percent_of_the_mean_size": 7.4, "mean_absolute_difference_in_changes_between_members_as_percent_of_their_mean_size": 5.2}}}, {"quantity": "the reaction energy, in eV", "methods_and_checks": ["Plane-wave PAW DFT on slabs in VASP 6.6.1, with no zero-point terms. A learned potential proposed the structures, r²SCAN+rVV10 converged them, and any other method is a single point on those. Against seven measured activation energies of eliminations from silanes, halodisilanes and germanes in the gas, r²SCAN+rVV10 with zero-point terms was off by 0.18 eV on average (8%), and missed our mark on the changes between like reactions (0.28 eV off, or about 100% of their mean size). On those molecules ωB97M-V (7%) and CCSD(T) (5%) met our marks. Taking SiF₂, SiCl₂, GeCl₂ or GeBr₂ out of a whole dimer on a perfect (100) terrace needed about twice the energy that their measured desorption temperatures imply (2.1 eV or 93% more, for an assumed prefactor of 10¹⁴ per second), which missed our mark, so a real face probably loses them by another route. These checks, and any counts of repeated searches, are from calculations in our DFT code, another code. The quickest 26 of 28 steps that were searched afresh in both codes had the same sort of outcome, though in one a search found only a part of the path. Their r²SCAN+rVV10 barriers and other energies differed by a mean 0.018 eV (under 2%), and by at most 0.05 eV but for two reaction energies (0.13 and 0.28 eV), whose searches probably found different products. The other 2 weren't compared. RPBE has no dispersion term, so can put a state that dispersion binds, as it does a large adsorbed molecule, far too high. The methods' agreement is therefore also counted without it. A value “on a cluster” is a hybrid's on the slab, corrected to the named method on a cluster that is cut from it, and so isn't independent of that hybrid's."], "members": [{"member": "F", "note": "Its own record lists a doubt.", "r²SCAN+rVV10": 3.84, "CCSD(T) on a cluster": 3.76, "HSE06-D3(BJ)": 3.88, "rev-vdW-DF2": 3.54, "RPBE": 3.17, "ωB97M-V on a cluster": 3.63}, {"member": "H", "r²SCAN+rVV10": 2.69, "CCSD(T) on a cluster": 2.52, "HSE06-D3(BJ)": 2.7, "rev-vdW-DF2": 2.4, "RPBE": 2.05, "ωB97M-V on a cluster": 2.42}], "agreement": {"margin": 0.03, "all methods but CCSD(T) on a cluster and RPBE and ωB97M-V on a cluster": {"on_each_member's_sign": {"agree": 2, "disagree": 0}, "on_each_pair's_order": {"agree": 1, "disagree": 0}}, "all methods": {"on_each_member's_sign": {"agree": 2, "disagree": 0}, "on_each_pair's_order": {"agree": 1, "disagree": 0}}, "HSE06-D3(BJ) against r²SCAN+rVV10": {"on_each_member's_sign": {"agree": 2, "disagree": 0}, "on_each_pair's_order": {"agree": 1, "disagree": 0}, "mean_difference": 0.025, "mean_absolute_difference_as_percent_of_the_mean_size": 0.8, "mean_absolute_difference_in_changes_between_members_as_percent_of_their_mean_size": 2.6}, "rev-vdW-DF2 against r²SCAN+rVV10": {"on_each_member's_sign": {"agree": 2, "disagree": 0}, "on_each_pair's_order": {"agree": 1, "disagree": 0}, "mean_difference": -0.295, "mean_absolute_difference_as_percent_of_the_mean_size": 9.0, "mean_absolute_difference_in_changes_between_members_as_percent_of_their_mean_size": 0.9}, "CCSD(T) on a cluster against r²SCAN+rVV10": {"on_each_member's_sign": {"agree": 2, "disagree": 0}, "on_each_pair's_order": {"agree": 1, "disagree": 0}, "mean_difference": -0.125, "mean_absolute_difference_as_percent_of_the_mean_size": 3.8, "mean_absolute_difference_in_changes_between_members_as_percent_of_their_mean_size": 7.8}, "RPBE against r²SCAN+rVV10": {"on_each_member's_sign": {"agree": 2, "disagree": 0}, "on_each_pair's_order": {"agree": 1, "disagree": 0}, "mean_difference": -0.655, "mean_absolute_difference_as_percent_of_the_mean_size": 20.1, "mean_absolute_difference_in_changes_between_members_as_percent_of_their_mean_size": 2.6}, "ωB97M-V on a cluster against r²SCAN+rVV10": {"on_each_member's_sign": {"agree": 2, "disagree": 0}, "on_each_pair's_order": {"agree": 1, "disagree": 0}, "mean_difference": -0.24, "mean_absolute_difference_as_percent_of_the_mean_size": 7.4, "mean_absolute_difference_in_changes_between_members_as_percent_of_their_mean_size": 5.2}}}]}